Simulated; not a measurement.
{"formula": "AgAuSe", "space_group": "C2/m", "property": "plasma frequency and Fermi velocity", "method": {"name": "r²SCAN", "program": "The DFT code and BoltzTraP2 26.3.1", "known_error": "In our tests on 28 metals, its plasma frequencies missed the measured ones by 13% in the median and were mostly too high, most of all in the magnets Fe and FeSn, at 1.7 and 2.6 times the measured."}, "notes": ["BoltzTraP2 interpolated the bands from 8696 irreducible k-points. The sums over the Fermi surface are at 300 K, without spin–orbit coupling. The plasma frequency is Drude's, unscreened. All electrons are taken to have one mean free path λ, which isn't calculated. Correlations that make electrons heavier are left out.", "The remaining notes are on the crystal's structure and ground state.", "r²SCAN puts Cu's and Ag's filled d levels too high, so such a compound's gap is typically 0.6 to 1.1 eV too narrow, and can close."], "caution": "Some of these results are doubtful; see the notes after them.", "values": {"plasma_frequency_eV": 1.26, "rms_fermi_velocity_1e5_m_per_s": 4.71, "resistivity_times_mean_free_path_1e-16_ohm_m2": 158, "lowest_plasma_frequency_eV": 1.07, "highest_plasma_frequency_eV": 1.41, "resistivity_times_mean_free_path_along_best_axis_1e-16_ohm_m2": 122, "resistivity_times_mean_free_path_along_worst_axis_1e-16_ohm_m2": 208}, "structure": {"cell": {"a": 7.725, "b": 6.711, "c": 5.434, "beta": 101.01}, "sites": [["Ag", "4i", 0.0539, 0, 0.2668], ["Au", "4e", 0.25, 0.25, 0], ["Se", "4i", 0.3005, 0, 0.6901]], "relaxed_in": "r²SCAN", "starting_structure": "a calculated one from the Alexandria database"}, "ground_state": {"method": "r²SCAN", "program": "dft", "energy_above_hull_meV_per_atom": 7, "magnetic_order": "none"}, "notes_on_the_results": {"notes": ["The plasma frequency is 1.41 eV at 8° from the normal to the bc plane, 1.27 along b and 1.07 at 8° from c, with a root mean square of 1.26. On their own k-mesh, these sums have 0.063 states per eV and atom at the Fermi level.", "The resistivity times λ is 122 × 10⁻¹⁶ Ω m² at 15° from the normal to the bc plane, 168 along b and 208 at 15° from c, with a harmonic mean of 158.", "In this method it has few carriers, whose number rests on a slight overlap of the bands, so these figures are only rough.", "The remaining notes are on the crystal's structure and ground state.", "Learned potentials relaxed some other structures of this formula and put them higher, and DFT didn't calculate them, so one may still be lower."]}, "run_times": {"this_property": ["r²SCAN single point with band energies (6 atoms, 336 k-points, bands at 152 k-points): 27 s on 4 vCPUs (AMD EPYC).", "r²SCAN single point with band energies, 14 runs (6 atoms, 336 k-points): from 13 s (bands at 320 k-points) to 28 s (bands at 1,610 k-points) on 16 vCPUs (AMD EPYC), summing to 5.0 min.", "BoltzTraP2, band interpolation and Boltzmann transport, 3 runs (6 atoms, 2 bands): from 2 s (152 irreducible k-points) to 6 s (1,150 irreducible k-points) on 4 vCPUs (AMD EPYC), summing to 11 s.", "BoltzTraP2, band interpolation and Boltzmann transport, 2 runs (6 atoms, 2 bands): 54 s (3,220 irreducible k-points) and 4.8 min (8,696 irreducible k-points) on 32 vCPUs (AMD EPYC).", "Together these used 4.5 vCPU-hours."]}}